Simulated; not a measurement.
{"formula": "Ba4Sr2Y3Sb3O18", "space_group": "P1", "property": "Mössbauer parameters", "of": {"nucleus": "121Sb"}, "method": {"name": "r²SCAN", "program": "dft", "known_error": "In our tests its isomer shifts missed 16 measured ones by 0.5 mm/s on average, and its quadrupole couplings missed 83 measured ones of various elements, three of them Sb's, by 10% in the median."}, "notes": ["The parameters are for atoms at rest. Velocities are for the γ ray of 37.13 keV. The coupling is eQVzz, for the ground level's tabulated quadrupole moment Q of −543 mb (Stone, IAEA, INDC(NDS)-0833, 2021). A site's number counts its element's sites in the structure's order.", "The isomer shift is against InSb, from the density at the nucleus by a straight line that is fitted to the measured shifts of 16 sites. In our tests that line put InSb itself at +0.47 mm/s, and not at zero. How well it ranks similar crystals hasn't been tested.", "Spin–orbit coupling is left out, which can move the gradients at and beside Sb. In our tests it moved some heavy elements' by next to nothing, and Bi's in Bi₂Se₃ by over half.", "Where the asymmetry is near 1, the signs and Vzz's axis say little.", "The remaining notes are on the crystal's structure and ground state.", "The gap in r²SCAN is typically 20 to 30% too narrow, by our tests."], "values": {"sites": {"Sb1": {"isomer_shift_mm_per_s": 8.43, "quadrupole_coupling_mm_per_s": 0.18, "Vzz_1e21_V_per_m2": -0.41, "asymmetry": 0.51, "Vzz_axis": "at 35° to its shortest bond (to O)"}, "Sb2": {"isomer_shift_mm_per_s": 8.36, "quadrupole_coupling_mm_per_s": 0.34, "Vzz_1e21_V_per_m2": -0.78, "asymmetry": 0.39, "Vzz_axis": "towards a neighbouring O"}, "Sb3": {"isomer_shift_mm_per_s": 8.45, "quadrupole_coupling_mm_per_s": 0.34, "Vzz_1e21_V_per_m2": -0.77, "asymmetry": 0.92, "Vzz_axis": "at 33° to its shortest bond (to O)"}}, "mean_isomer_shift_mm_per_s": 8.41}, "structure": {"cell": {"a": 5.931, "b": 5.92, "c": 13.259, "alpha": 102.81, "beta": 103.1, "gamma": 90.27}, "sites": [["Ba", "1a", 0, 0, 0], ["Ba", "1a", 0.168, 0.1702, 0.3337], ["Ba", "1a", 0.3379, 0.3349, 0.6692], ["Ba", "1a", 0.6695, 0.6676, 0.3343], ["Sr", "1a", 0.5076, 0.4965, 0.0002], ["Sr", "1a", 0.8459, 0.8268, 0.6638], ["Y", "1a", 0.2554, 0.7532, 0.5022], ["Y", "1a", 0.5846, 0.0825, 0.1659], ["Y", "1a", 0.92, 0.4161, 0.8342], ["Sb", "1a", 0.0844, 0.5824, 0.1657], ["Sb", "1a", 0.4211, 0.9173, 0.8343], ["Sb", "1a", 0.7546, 0.2537, 0.5027], ["O", "1a", 0.1871, 0.6871, 0.3241], ["O", "1a", 0.1668, 0.7151, 0.8498], ["O", "1a", 0.218, 0.1863, 0.8364], ["O", "1a", 0.3048, 0.3303, 0.1672], ["O", "1a", 0.3048, 0.8151, 0.6775], ["O", "1a", 0.3322, 0.786, 0.1463], ["O", "1a", 0.525, 0.0339, 0.9911], ["O", "1a", 0.5179, 0.035, 0.519], ["O", "1a", 0.5334, 0.5052, 0.502], ["O", "1a", 0.6264, 0.6522, 0.8411], ["O", "1a", 0.6533, 0.1503, 0.3444], ["O", "1a", 0.6793, 0.1037, 0.8111], ["O", "1a", 0.8401, 0.371, 0.182], ["O", "1a", 0.8539, 0.3698, 0.6595], ["O", "1a", 0.8649, 0.8352, 0.1657], ["O", "1a", 0.9774, 0.0041, 0.5074], ["O", "1a", 0.9956, 0.4684, 0.4863], ["O", "1a", 0.9701, 0.479, 0.0091]], "relaxed_in": "r²SCAN", "starting_structure": "a calculated one from the Materials Project"}, "ground_state": {"method": "r²SCAN", "program": "dft", "energy_above_hull_meV_per_atom": 12, "magnetic_order": "none"}, "notes_on_the_results": {"notes": ["By Löwdin's projections, Sb1's valence shell holds 0.94 s and 1.80 p electrons, of which the p orbital along the axis of Vzz holds 0.60 electrons, and the two across it 0.60 each on average; Sb2's valence shell holds 0.94 s and 1.80 p electrons, of which the p orbital along the axis of Vzz holds 0.60 electrons, and the two across it 0.60 each on average; Sb3's valence shell holds 0.94 s and 1.80 p electrons, of which the p orbital along the axis of Vzz holds 0.60 electrons, and the two across it 0.60 each on average. These counts move charge from anions to cations, so they compare only between sites with like neighbours, and to about 0.03 electron. In our tests an imbalance of under 0.2 electron followed the gradient poorly. In a few test crystals an s electron was worth about −19 mm/s of shift, and a p electron +1."]}, "run_times": {"this_property": ["r²SCAN single point with electric field gradients (30 atoms, 120 k-points): 44 s on 16 vCPUs (AMD EPYC).", "r²SCAN single point (30 atoms, 120 k-points): 72 s on 16 vCPUs (AMD EPYC).", "Together these used 31 vCPU-minutes."]}}